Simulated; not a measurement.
{"formula": "BaBiO(BO3)", "space_group": "C2/m", "property": "spin–orbit splittings at the band edges", "method": {"name": "r²SCAN with spin–orbit coupling", "program": "dft", "known_error": "In our tests on 11 semiconductors with no atom heavier than tellurium, r²SCAN's split-off energies were typically 5% under the measured ones (in Carrier and Wei, arXiv:cond-mat/0403409), while its gaps are usually too narrow, and its spin splittings have had only one test against measurement (Sakano et al., arXiv:1205.3005)."}, "notes": ["The bands, and so the gap, were made self-consistent with spin–orbit coupling, with no atom moved.", "The crystal has an inversion, which with time reversal keeps every level twofold, so no band's spins are split.", "Coordinates of k are in the reciprocal axes of the conventional cell.", "The remaining notes are on the crystal's structure and ground state.", "With spin–orbit coupling a gap in r²SCAN is usually too narrow, so it needn't be nearer the real one than the gap without."], "caution": "The crystal's structure or ground state is in some doubt; see the notes after the results.", "values": {"r²SCAN_gap_without_the_coupling_eV": 3.44, "r²SCAN_gap_with_the_coupling_eV": 3.31, "valence_top_at": "near k = (0.03, 0.42, 0.49)", "conduction_bottom_at": "zone-boundary point k = (1, 0, 0)", "valence_spin_splitting_meV": 0, "valence_spin_splitting_coefficient_α_eV_Å": 0, "conduction_spin_splitting_meV": 0, "conduction_spin_splitting_coefficient_α_eV_Å": 0}, "structure": {"cell": {"a": 13.175, "b": 5.163, "c": 6.571, "beta": 101.15}, "sites": [["Ba", "4i", 0.1755, 0, 0.2105], ["Bi", "4i", 0.4503, 0, 0.2396], ["B", "4i", 0.11, 0, 0.669], ["O", "4i", 0.0432, 0, 0.8062], ["O", "4i", 0.3431, 0, 0.9738], ["O", "8j", 0.1418, 0.2318, 0.5991]], "relaxed_in": "r²SCAN", "starting_structure": "a calculated one from the Open Quantum Materials Database"}, "ground_state": {"method": "r²SCAN", "program": "dft", "energy_above_hull_meV_per_atom": 16, "magnetic_order": "none"}, "notes_on_the_results": {"notes": ["Without the coupling, neither edge is a threefold level that lies clear of the other bands, so no split-off energy is given.", "The remaining notes are on the crystal's structure and ground state.", "The crystal lies 16 meV per atom above another structure of this formula, one from the Materials Project in space group Pnma.", "Without spin–orbit coupling, a wide gap in r²SCAN of an oxide of Bi is typically within about 10% of the measured edge of absorption."]}, "run_times": {"this_property": ["r²SCAN+SOC single point with band energies (14 atoms, 48 k-points, with a search for the band edges over many further k-points): 15 s on 16 vCPUs (AMD EPYC)."]}}